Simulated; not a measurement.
{"formula": "LiEuF4", "space_group": "I4_1/a", "property": "refractive index and optical absorption", "method": {"name": "r²SCAN by independent particles, moved to HSE06's gap, without excitons, local fields, phonons or spin–orbit coupling", "program": "dft", "known_error": "We have no test on magnets, and in our tests on 54 other crystals with direct gaps over 1.2 eV, it missed the refractive index measured below the gap by 3% on average."}, "notes": ["Spin–orbit coupling, which is left out, splits a partly filled f shell, and may change the gap and this spectrum markedly.", "The onsets share the error of HSE06's gap. We have no test on trivalent europium, whose empty 4f level may set the gap, and in our tests on three chalcogenides of divalent europium, whose gaps start from 4f levels, HSE06 was 1 to 1.5 eV narrower than the measured gap.", "The remaining notes are on the crystal's structure and ground state.", "r²SCAN puts Eu's filled 4f levels too high, which narrows the gap of a compound of divalent Eu or closes it, and its volume can be 5% too small. It also binds trivalent Eu too weakly, by about 0.6 eV for each Eu atom beyond its usual error, in our test against measurement.", "Beside the open 4f shell of trivalent Ce, Eu or Yb, the gap in r²SCAN usually opens at the 4f levels, and was 4 to 8 times too narrow in our tests on five oxides.", "r²SCAN can choose the wrong magnetic order, or give one to a crystal that really has none."], "caution": "Some of these results are doubtful; see the notes after them.", "values": {"refractive_index_at_long_wavelengths": 1.47, "electronic_permittivity": 2.15, "refractive_index_at_589_nm": 1.47, "refractive_index_at_589_nm_by_polarisation": {"across c": 1.47, "along c": 1.49}, "birefringence_at_long_wavelengths": 0.019, "birefringence_at_589_nm": 0.02, "abbe_number": 110, "onset_of_direct_absorption_at_1_per_μm_eV": 5.43, "onset_above_band_gap_eV": 0.0, "onset_of_direct_absorption_at_10_per_μm_eV": 6.92, "direct_absorption_at_589_nm_per_μm": 0, "efficiency_of_an_ideal_solar_cell_0.5_μm_thick_by_direct_absorption_percent": 0.0}, "structure": {"origin_choice": 2, "cell": {"a": 5.213, "c": 11.031}, "sites": [["Li", "4a", 0, 0.25, 0.125], ["Eu", "4b", 0, 0.25, 0.625], ["F", "16f", 0.164, 0.0239, 0.7921]], "relaxed_in": "r²SCAN", "starting_structure": "a guess, made by putting other elements into another crystal's structure, and relaxing or resizing it with learned potentials"}, "ground_state": {"method": "r²SCAN", "program": "dft", "energy_above_hull_meV_per_atom": 0, "magnetic_order": "antiferromagnetic"}, "notes_on_the_results": {"notes": ["Every transition is moved up by 4.35 eV, which makes the least direct gap 5.43 eV, as in HSE06. That is also its band gap.", "The transition across r²SCAN's least direct gap, at Γ, is forbidden or nearly so: its Kane energy 2|p|²/m is under 0.01 eV. No transition at that point up to 3.0 eV higher has a mean Kane energy of 1 eV.", "Up to 12 eV, the mean ε₂, smoothed by 0.1 eV, has peaks of 0.41 at 7.0 eV and 1.1 at 11.8 eV.", "The shift exceeds the gap that it corrects, so the strength of the absorption near the edge is uncertain. Where that absorption is strong, the index is uncertain too, even at long wavelengths. In a magnet one shift for all transitions is crude, and those within an ion's own shell, which colour many such crystals, are missing. r²SCAN misplaces the f levels of Eu, so the transitions from or to them are unreliable.", "The remaining notes are on the crystal's structure and ground state.", "Its Eu has a moment of about 6 μB, which marks it as trivalent, or nearly so. The real trivalent ion has no moment in its ground state, since its orbital moment, which is left out here, cancels its spin. r²SCAN also puts its one empty majority-spin 4f level at or just above the Fermi level, which closes any real gap or makes it far too narrow."]}, "run_times": {"this_property": ["HSE06 single point with band energies (12 atoms, 4×4×4 k-mesh, bands at 2 k-points, spin-polarised): 49 s on 16 vCPUs (Intel Xeon).", "r²SCAN single point with independent-particle optics (12 atoms, 245 k-points, 106 bands, k·p interpolation between the k-points, spin-polarised): 99 s on 4 vCPUs (Intel Xeon).", "r²SCAN single point with independent-particle optics (12 atoms, 245 k-points, 1 k-point for the optics, 40 empty bands, spin-polarised): 83 s on 4 vCPUs (Intel Xeon).", "Together these used 25 vCPU-minutes."]}}